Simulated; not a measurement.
{"subject": "Diffusion of one Pt adatom at a B step (with a triangular microfacet) of Ag(111)", "series": ["Adatoms at a B step (with a triangular microfacet) of Ag(111), in which the adatom changes", "Pt adatoms at a B step (with a triangular microfacet) of metals' close-packed faces, in which the substrate's metal changes"], "substrate": "The cell has Ag₉₆ and one adatom, in 11.53 × 13.52 Å at 90°, and is 25.5 Å high. It was cut from the fcc crystal (a = 4.077 Å in r²SCAN+rVV10), with close-packed rows along x, and its lowest 48 atoms are held. The slab is the vicinal (3 3 2) face, whose straight steps have no kinks and lie only five or six rows apart. The clean slab was relaxed in each semilocal method, also from one random shake, which found nothing lower by over 0.02 eV. No other reconstruction was tried, whatever the real face does.", "method": {"r²SCAN+rVV10": "Plane-wave PAW in the DFT code, with a cutoff of 570 eV (the middle of a smooth one), 3 × 3 k-points centred on Γ, Gaussian smearing of 0.15 eV extrapolated to zero, and a dipole correction. Sites and saddles were run without spin, unless a test of each found a lower magnetic state. Each site and saddle is converged to 0.03 eV/Å on DFT's own forces, and each saddle's DFT curvature along its path is negative or nearly zero, unless a doubt says otherwise. Forces had an SCF tolerance of 1e-6 eV an atom, which is looser than the default. Each energy had the default, and the program's search for lower electronic states.", "PBEsol": "Converged in the same way at its own lattice constant (-0.6%), with a cutoff of 420 eV. Its points began at r²SCAN+rVV10's, and it had no search of its own for other sites or paths.", "RPBE": "Converged in the same way at its own lattice constant (+3.3%), with a cutoff of 420 eV. Its points began at r²SCAN+rVV10's, and it had no search of its own for other sites or paths.", "search": "The learned potential PET-MAD-S v1.6.0, corrected to this case's 33 r²SCAN+rVV10 points, proposed the structures. From 18 unlike places it found 8 sites and traced 5 paths between sites, and 2 exchanges with one surface atom, of which DFT followed the lowest if it came within about 0.6 eV of the hops. Every energy here is DFT's, but which sites a saddle joins, and the stability of each point in other directions, rest on that corrected potential.", "left_out": "The energies have no zero-point or thermal part, and no spin–orbit coupling. The cell is neutral, and the surface has no defects but those named."}, "known_errors": ["Against 5 measured barriers along steps, r²SCAN+rVV10's median error is 35% (0.27 eV), and against 10 measured Ehrlich–Schwoebel barriers it is 0.15 eV (120% of their mean size), with 0.68 eV the worst. PBEsol's are 39% and 136%, and RPBE's 30% and 98%. Always guessing the median measured value would err by 18% and 0.05 eV (44%), so both miss our marks. It was noticed afterwards that one measured descent probably counts from a trap at the step's brink. Counted so, r²SCAN+rVV10's median error falls to 0.10 eV (85%), which still misses. Real steps have kinks, at which descent can be easier. On flat faces, mostly of metals, r²SCAN+rVV10's barriers have a median error of 26% against 87 measurements, which misses our mark of 20%.", "Against 26 measured adsorption energies of metal atoms, nearly all on metals, r²SCAN+rVV10's median error is 26% (0.53 eV; always guessing the measured median gives 15%), and it binds too strongly in 21. That misses our mark of 10%.", "A harder search from other starts, begun on another potential, was made for 7 random cases of this sort (1 slower one had not ended, and may do worse). It changed none of 27 barriers by over 0.03 eV, and 1 more had a value in only one of the searches. Rearranged structures are only met by chance, and it met one over 0.1 eV below the usual search's lowest in none of those cases.", "In 4 random cases at steps, one more layer with a finer k-mesh and more vacuum changed barriers by a mean of 0.02 eV (4% of their mean size) and at most 0.05 eV, and adsorption energies by a mean of 0.01 eV (1% or less of their mean size) and at most 0.01 eV. It changed one case's Ehrlich–Schwoebel barriers by more, from +0.09 to -0.06 eV by a hop, and from -0.07 to -0.16 by exchange. Wider terraces weren't tried. "], "meanings": "An adsorption energy is from the clean slab and the free atom, and is negative where the atom binds. The terrace's hop runs along the step, between the first and second rows behind the edge's own. A barrier for descending counts from the lowest site at the brink, or from the terrace's if the brink has none. An Ehrlich–Schwoebel barrier is the descent's saddle less that of the terrace's hop. In an exchange the adatom takes the place of an atom of the edge, and pushes it out to the step's foot. Exchange on the terrace and along the foot isn't covered, though on some (100) faces it is the terrace's easier move.", "doubts": ["Some of these results are doubtful; see the notes after them."], "energies_eV": {"barrier for hopping on the terrace": {"r²SCAN+rVV10": 0.05, "PBEsol": 0.05, "RPBE": 0.045}, "barrier for hopping along the step's foot": {"r²SCAN+rVV10": 0.541, "PBEsol": 0.568, "RPBE": 0.446}, "barrier for descending by a hop": {"r²SCAN+rVV10": 0.871, "PBEsol": 0.862, "RPBE": 0.713}, "Ehrlich–Schwoebel barrier, by a hop": {"r²SCAN+rVV10": 0.792, "PBEsol": 0.742, "RPBE": 0.587}, "barrier for descending by exchange": {"r²SCAN+rVV10": 0.0, "PBEsol": 0.005, "RPBE": 0.006}, "Ehrlich–Schwoebel barrier, by exchange": {"r²SCAN+rVV10": -0.079, "PBEsol": -0.114, "RPBE": -0.12}, "energy at the step's foot, from the terrace": {"r²SCAN+rVV10": -1.0, "PBEsol": -1.0, "RPBE": -0.717}, "adsorption energy at the step's foot": {"r²SCAN+rVV10": -5.116, "PBEsol": -5.292, "RPBE": -3.97}, "adsorption energy in the rearranged structure": {"r²SCAN+rVV10": -5.696}}, "agreement_between_methods": ["The barrier for hopping along the step's foot spans 0.122 eV among these 3 methods, or 24% of their mean size.", "The adsorption energy at the step's foot spans 1.322 eV among these 3 methods, or 28% of their mean size.", "Of descent by a hop and descent by exchange, descent by exchange is lower in r²SCAN+rVV10, PBEsol and RPBE.", "They agree on the sign of each energy that more than one of them gives."], "rates_per_second": {"about": "At 25, 100, 250 and 400 °C, for crossing one copy of that saddle from the site that its barrier counts from, by transition-state theory with no tunnelling or recrossing. Every method takes r²SCAN+rVV10's prefactors, which treat the adatom alone, on a held slab, as a quantum harmonic oscillator. The prefactors haven't been checked against measurements, and an error of 0.1 eV in a barrier changes a rate 49-fold at 25 °C and 5.6-fold at 400 °C.", "hopping on the terrace": {"prefactor": "1.2e12, 1.2e12, 1.2e12, 1.2e12 (from vibrations of 1.1, 2.7 and 3.8 THz at the site, and 2.4 and 3.8 THz across the saddle)", "note": "The barrier is under 3 kT from 25 °C in r²SCAN+rVV10, PBEsol and RPBE. The motion is then no longer by separate hops, and the rate is only a scale.", "r²SCAN+rVV10": "1.8e11, 2.6e11, 4.1e11, 5.2e11", "PBEsol": "1.8e11, 2.6e11, 4.1e11, 5.2e11", "RPBE": "2.2e11, 3.1e11, 4.6e11, 5.7e11", "fastest_over_slowest": "1.2, 1.2, 1.1, 1.1"}, "hopping along the step's foot": {"prefactor": "1.7e12, 1.7e12, 1.7e12, 1.7e12 (from vibrations of 2.0, 3.0 and 3.3 THz at the site, and 3.2 and 3.7 THz across the saddle)", "r²SCAN+rVV10": "1.2e3, 8.4e4, 1.0e7, 1.5e8", "PBEsol": "4.3e2, 3.6e4, 5.7e6, 9.5e7", "RPBE": "4.9e4, 1.6e6, 8.6e7, 7.8e8", "fastest_over_slowest": "1.2e2, 44, 15, 8.2"}, "descending by a hop": {"prefactor": "1.6e12, 1.6e12, 1.6e12, 1.6e12 (from vibrations of 2.0, 2.3 and 3.9 THz at the site, and 3.0 and 3.7 THz across the saddle)", "r²SCAN+rVV10": "3.1e-3, 2.8e0, 6.6e3, 4.9e5", "PBEsol": "4.4e-3, 3.7e0, 8.1e3, 5.7e5", "RPBE": "1.4e0, 3.8e2, 2.2e5, 7.5e6", "fastest_over_slowest": "4.7e2, 1.4e2, 33, 15"}, "descending by exchange": {"prefactor": "1.2e12, 1.2e12, 1.2e12, 1.2e12 (assumed to be that for hopping on the terrace, so these rates may be tenfold off or more)", "note": "The barrier is under 3 kT from 25 °C in r²SCAN+rVV10, PBEsol and RPBE. The motion is then no longer by separate hops, and the rate is only a scale.", "r²SCAN+rVV10": "1.2e12, 1.2e12, 1.2e12, 1.2e12", "PBEsol": "1.0e12, 1.1e12, 1.1e12, 1.1e12", "RPBE": "9.8e11, 1.0e12, 1.1e12, 1.1e12", "fastest_over_slowest": "1.3, 1.2, 1.1, 1.1"}}, "sites_and_saddles_in_r²SCAN+rVV10": {"terrace site": {"nearest_neighbours_A": "2 Ag at 2.56, 1 Ag at 2.82, 1 Ag at 2.92", "distance_beyond_the_edge's_row_A": -5.01, "height_over_the_edge's_row_A": 1.95, "most_displaced_atom_of_the_slab": "Ag, by 0.28 Å", "adatom's_Bader_charge_e": -0.45, "adatom's_Hirshfeld_moment_muB": 0.0, "change_in_the_work_function_eV": 0.1, "atoms_around_the_adatom_A": "Pt 0.00 0.00 0.00; Ag 1.63 0.44 -1.93; Ag -1.63 0.44 -1.93; Ag 0.00 -1.95 -2.04; Ag 0.00 2.66 -1.20; Ag 2.90 -2.05 -2.25; Ag -2.91 -2.05 -2.25"}, "saddle on the terrace": {"energy_over_the_terrace_site_eV": 0.05, "nearest_neighbours_A": "2 Ag at 2.58, 1 Ag at 2.67", "distance_beyond_the_edge's_row_A": -3.93, "height_over_the_edge's_row_A": 1.99, "most_displaced_atom_of_the_slab": "Ag, by 0.18 Å", "adatom's_Bader_charge_e": -0.45, "adatom's_Hirshfeld_moment_muB": 0.0, "change_in_the_work_function_eV": 0.12, "adatom's_rough_share_of_the_motion_along_the_path": 0.61, "atoms_around_the_adatom_A": "Pt 0.00 0.00 0.00; Ag 1.27 -0.73 -2.12; Ag -0.34 1.95 -1.66; Ag -1.71 -0.64 -1.95; Ag 2.52 1.74 -1.52; Ag -0.26 -3.10 -2.45; Ag -3.18 1.82 -1.60"}, "site at the brink": {"energy_over_the_terrace_site_eV": -0.029, "nearest_neighbours_A": "1 Ag at 2.58, 1 Ag at 2.61, 1 Ag at 2.62", "distance_beyond_the_edge's_row_A": -0.83, "height_over_the_edge's_row_A": 1.94, "most_displaced_atom_of_the_slab": "Ag, by 0.13 Å", "adatom's_Bader_charge_e": -0.45, "adatom's_Hirshfeld_moment_muB": 0.0, "change_in_the_work_function_eV": 0.19, "atoms_around_the_adatom_A": "Pt 0.00 0.00 0.00; Ag -0.03 -1.37 -2.18; Ag 1.48 1.25 -1.75; Ag -1.52 1.23 -1.74; Ag 2.82 -1.25 -2.06; Ag -2.89 -1.26 -2.07"}, "saddle of the descent by a hop": {"energy_over_the_terrace_site_eV": 0.842, "nearest_neighbours_A": "2 Ag at 2.52", "distance_beyond_the_edge's_row_A": 1.01, "height_over_the_edge's_row_A": 1.61, "most_displaced_atom_of_the_slab": "Ag, by 0.19 Å", "adatom's_Bader_charge_e": -0.44, "adatom's_Hirshfeld_moment_muB": 0.0, "change_in_the_work_function_eV": 0.3, "adatom's_rough_share_of_the_motion_along_the_path": 0.9, "atoms_around_the_adatom_A": "Pt 0.00 0.00 0.00; Ag 1.63 -0.72 -1.78; Ag -1.63 -0.72 -1.78; Ag 0.00 -3.06 -2.04; Ag 0.00 0.64 -3.69; Ag 1.44 3.08 -3.36; Ag -1.44 3.08 -3.36; Ag -4.38 -0.72 -1.78; Ag 4.38 -0.72 -1.78; Ag -2.91 -3.16 -2.14; Ag 2.91 -3.16 -2.14"}, "saddle of the descent by exchange": {"energy_over_the_terrace_site_eV": -0.029, "nearest_neighbours_A": "1 Ag at 2.57, 1 Ag at 2.59, 1 Ag at 2.64", "distance_beyond_the_edge's_row_A": -0.85, "height_over_the_edge's_row_A": 1.93, "most_displaced_atom_of_the_slab": "Ag, by 0.17 Å", "adatom's_Bader_charge_e": -0.45, "adatom's_Hirshfeld_moment_muB": 0.0, "change_in_the_work_function_eV": 0.19, "adatom's_rough_share_of_the_motion_along_the_path": 0.54, "atoms_around_the_adatom_A": "Pt 0.00 0.00 0.00; Ag 0.18 -1.36 -2.18; Ag -1.38 1.32 -1.76; Ag 1.61 1.21 -1.70; Ag -2.67 -1.22 -2.02; Ag 3.03 -1.25 -2.07"}, "site at the step's foot": {"energy_over_the_terrace_site_eV": -1.0, "nearest_neighbours_A": "1 Ag at 2.63, 4 Ag at 2.72", "distance_beyond_the_edge's_row_A": 2.36, "height_over_the_edge's_row_A": -0.2, "most_displaced_atom_of_the_slab": "Ag, by 0.20 Å", "adatom's_Bader_charge_e": -0.49, "adatom's_Hirshfeld_moment_muB": 0.0, "change_in_the_work_function_eV": 0.12, "atoms_around_the_adatom_A": "Pt 0.00 0.00 0.00; Ag 0.00 -1.06 -2.41; Ag 1.46 1.46 -1.77; Ag -1.47 1.45 -1.77; Ag 1.45 -2.29 -0.18; Ag -1.46 -2.29 -0.18; Ag 2.88 -0.97 -2.23; Ag -2.90 -0.97 -2.24; Ag 0.00 3.88 -1.39"}, "saddle along the step's foot": {"energy_over_the_terrace_site_eV": -0.459, "nearest_neighbours_A": "2 Ag at 2.58, 2 Ag at 2.75", "distance_beyond_the_edge's_row_A": 2.27, "height_over_the_edge's_row_A": -0.21, "most_displaced_atom_of_the_slab": "Ag, by 0.33 Å", "adatom's_Bader_charge_e": -0.49, "adatom's_Hirshfeld_moment_muB": 0.0, "change_in_the_work_function_eV": 0.11, "adatom's_rough_share_of_the_motion_along_the_path": 0.78, "atoms_around_the_adatom_A": "Pt 0.00 0.00 0.00; Ag 0.00 -2.58 -0.07; Ag 0.00 1.69 -1.95; Ag -1.42 -0.90 -2.17; Ag 1.42 -0.90 -2.17; Ag -2.84 -2.24 -0.15; Ag 2.84 -2.24 -0.15; Ag -2.86 1.52 -1.74; Ag 2.86 1.52 -1.74"}, "rearranged structure": {"energy_over_the_terrace_site_eV": -1.581, "nearest_neighbours_A": "1 Ag at 2.70, 1 Ag at 2.74, 1 Ag at 2.77, 2 Ag at 2.78, 2 Ag at 2.82, 1 Ag at 2.83", "distance_beyond_the_edge's_row_A": -0.05, "height_over_the_edge's_row_A": -0.11, "most_displaced_atom_of_the_slab": "Ag, by 2.70 Å, with its neighbours 1 Ag at 2.72, 1 Pt at 2.74, 1 Ag at 2.76, 1 Ag at 2.85, 1 Ag at 2.88 Å", "adatom's_Bader_charge_e": -0.53, "adatom's_Hirshfeld_moment_muB": 0.0, "change_in_the_work_function_eV": 0.04, "atoms_around_the_adatom_A": "Pt 0.00 0.00 0.00; Ag 0.02 -1.14 -2.45; Ag -1.22 2.41 0.48; Ag 1.45 1.43 -1.88; Ag -1.42 -2.37 -0.21; Ag 1.43 -2.37 -0.21; Ag -1.43 1.36 -2.01; Ag 2.82 0.05 0.15; Ag -2.82 0.08 0.16; Ag 2.89 -1.09 -2.40; Ag -2.88 -1.11 -2.40; Ag 0.04 3.88 -1.49"}}, "clean_surface": {"work_function_eV": {"r²SCAN+rVV10": 4.37, "PBEsol": 4.46, "RPBE": 4.12}}, "free_atom": {"moment_muB": {"r²SCAN+rVV10": 2.0, "PBEsol": 2.0, "RPBE": 2.0}, "has_fractional_occupations_in": ["PBEsol"]}, "notes_on_the_results": {"doubts": ["The search met a structure in which the atom has gone beneath the surface, or displaced or reacted with its atoms, and which is 0.58 eV lower in r²SCAN+rVV10. So any barriers are those of a metastable adatom. In r²SCAN+rVV10 that structure is the exchange's end."]}, "run_times": ["r²SCAN+rVV10 relaxation of a bulk metal in the DFT code (1 atoms): 8 s on 8 vCPUs (AMD EPYC).", "r²SCAN+rVV10 relaxation of a clean slab (96 atoms): 615 s on 16 vCPUs (AMD EPYC).", "search for sites and paths on the learned potential PET-MAD-S v1.6.0 (97 atoms): 368 s on 8 vCPUs (AMD EPYC).", "r²SCAN+rVV10 single points that steer the search in the DFT code, 7 runs (97 atoms): 25 to 28 s each on one H100.", "search for sites and paths on the learned potential PET-MAD-S v1.6.0, corrected to the DFT points so far, 4 runs (97 atoms): 209 to 520 s each on 8 vCPUs (AMD EPYC, Intel Xeon).", "r²SCAN+rVV10 points that settle a minimum, and its search for lower states, in the DFT code, 6 runs (97 atoms): 57 to 82 s each on one H100.", "r²SCAN+rVV10 points that settle a saddle, and its search for lower states, in the DFT code, 6 runs (97 atoms): 67 to 75 s each on one H100.", "r²SCAN+rVV10 single point of a clean slab, with the search for lower states, in the DFT code (96 atoms): 45 s on one H100.", "r²SCAN+rVV10 states of a free atom in the DFT code (1 atoms): 323 s on 8 vCPUs (AMD EPYC).", "r²SCAN+rVV10 single points for the adatom's vibrations in the DFT code, 6 runs (97 atoms): 37 to 51 s each on one H100.", "PBEsol relaxation of a bulk metal in the DFT code (1 atoms): 8 s on 8 vCPUs (AMD EPYC).", "PBEsol relaxation of a clean slab, 2 runs (96 atoms): 49 to 337 s each on 16 vCPUs (AMD EPYC).", "PBEsol single point of a clean slab, with the search for lower states, in the DFT code (96 atoms): 371 s on 16 vCPUs (AMD EPYC).", "PBEsol states of a free atom in the DFT code (1 atoms): 16 s on 8 vCPUs (AMD EPYC).", "PBEsol points that settle a minimum, and its search for lower states, in the DFT code, 5 runs (97 atoms): 31 to 39 s each on one H100.", "PBEsol points that settle a saddle, and its search for lower states, in the DFT code, 6 runs (97 atoms): 34 to 39 s each on one H100.", "RPBE relaxation of a bulk metal in the DFT code (1 atoms): 8 s on 8 vCPUs (AMD EPYC).", "RPBE relaxation of a clean slab, 2 runs (96 atoms): 40 to 499 s each on 16 vCPUs (AMD EPYC).", "RPBE single point of a clean slab, with the search for lower states, in the DFT code (96 atoms): 484 s on 16 vCPUs (AMD EPYC).", "RPBE states of a free atom in the DFT code (1 atoms): 24 s on 8 vCPUs (AMD EPYC).", "RPBE points that settle a minimum, and its search for lower states, in the DFT code, 5 runs (97 atoms): 32 to 51 s each on one H100.", "RPBE points that settle a saddle, and its search for lower states, in the DFT code, 6 runs (97 atoms): 38 to 64 s each on one H100."]}